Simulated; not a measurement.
{"formula": "BaCuN", "space_group": "C2/c", "property": "Seebeck coefficient against doping and temperature", "of": {"carriers": "holes"}, "method": {"name": "Boltzmann equation at a constant relaxation time, on HSE06's bands with spin–orbit coupling, as our own script fitted them to its levels and r²SCAN's", "program": "The DFT code and BoltzTraP2 26.3.1", "known_error": "In our tests on five undoped semimetals at 300 K, it had the wrong sign in two, and missed the measured coefficients by 8 to 79 μV/K, while it gave another, Fe₂VAl, a false gap of about 1 eV. In later tests with the DFT code on ScAs and WSi₂, whose bands overlap by over 1 eV, it had the right signs, and missed their small coefficients by up to 7 μV/K. In our tests on 16 doped crystals with gaps under 1 eV in r²SCAN, it missed 66 measured coefficients by 20 μV/K in the median, and nine in ten by under 70."}, "notes": ["BoltzTraP2 interpolated the bands from 146 k-points that symmetry leaves distinct, and misses further points near the edges by about 2 meV.", "The undoped values hang on the gap, and the coefficient above all on the assumption that electrons and holes have the same relaxation time. At 300 K they hold only for a perfect crystal, since a real one's defects can outnumber so few carriers. At 300 K the coefficient can be tens of μV/K off, since the sums count no state over 18 kT from the Fermi level.", "Each mass is that of one parabolic band with as many holes and the same conductivity or Seebeck coefficient. Those are of the holes alone, and count the undoped crystal's own among them.", "The values without an axis are for grains of all orientations side by side. In so low a symmetry the axes are the conductivity's principal ones, which are found anew at each doping and temperature.", "While one sign of carrier conducts, the coefficient depends on how the relaxation time changes with energy, and not on its length. The second set of values has scattering in proportion to the density of states, which in doped crystals missed measurements by more, nearly always falling short, and sometimes had the wrong sign.", "The highest power factor is sought among the dopings of 10¹⁷ to 10²¹ per cm³ that give the coefficient the carriers' own sign, and leave the Fermi level within 0.5 eV of the gap.", "Doping only moves the Fermi level in the static crystal's bands, which is crude at 10²¹ per cm³. Phonon drag and polarons are left out, and whether the crystal can be so doped or so heated isn't calculated."], "caution": "Some of these results are doubtful; see the notes after them.", "values": {"net_doping_per_cm3": [1e+18, 1e+19, 1e+20, 1e+21], "seebeck_coefficient_microvolt_per_K": {"300 K": [494, 303, 146, 48], "600 K": [447, 418, 233, 89], "900 K": [-214, 267, 290, 126]}, "seebeck_coefficient_with_scattering_by_density_of_states_microvolt_per_K": {"300 K": [372, 188, 74, 0], "600 K": [-72, 306, 145, 17], "900 K": [-351, -219, 178, 44]}, "seebeck_coefficient_by_axis_microvolt_per_K": {"best conducting": {"300 K": [489, 296, 135, 32], "600 K": [454, 397, 210, 106], "900 K": [-214, 254, 263, 150]}, "second": {"300 K": [486, 299, 156, 63], "600 K": [411, 437, 256, 59], "900 K": [-232, 253, 310, 80]}, "third": {"300 K": [518, 326, 159, 55], "600 K": [478, 435, 248, 102], "900 K": [-187, 305, 305, 138]}}, "conductivity_over_relaxation_time_1e18_per_ohm_m_s": {"300 K": [0.025, 0.24, 2.0, 13], "600 K": [0.021, 0.18, 1.7, 12], "900 K": [0.18, 0.18, 1.3, 9.9]}, "conductivity_over_relaxation_time_by_axis_1e18_per_ohm_m_s": {"best conducting": {"300 K": [0.039, 0.38, 3.0, 16], "600 K": [0.029, 0.25, 2.3, 14], "900 K": [0.22, 0.22, 1.6, 12]}, "second": {"300 K": [0.02, 0.19, 1.6, 13], "600 K": [0.019, 0.15, 1.5, 12], "900 K": [0.19, 0.18, 1.3, 9.0]}, "third": {"300 K": [0.016, 0.16, 1.5, 11], "600 K": [0.016, 0.14, 1.3, 10], "900 K": [0.13, 0.14, 1.1, 8.9]}}, "undoped_seebeck_coefficient_microvolt_per_K": {"300 K": -551, "600 K": -340, "900 K": -263}, "undoped_seebeck_coefficient_with_scattering_by_density_of_states_microvolt_per_K": {"300 K": -866, "600 K": -490, "900 K": -342}, "undoped_seebeck_coefficient_by_axis_microvolt_per_K": {"best conducting": {"300 K": -478, "600 K": -328, "900 K": -263}, "second": {"300 K": -634, "600 K": -368, "900 K": -276}, "third": {"300 K": -556, "600 K": -318, "900 K": -245}}, "undoped_conductivity_over_relaxation_time_1e18_per_ohm_m_s": {"300 K": 2.9e-05, "600 K": 0.018, "900 K": 0.21}, "undoped_conductivity_over_relaxation_time_by_axis_1e18_per_ohm_m_s": {"best conducting": {"300 K": 3.8e-05, "600 K": 0.023, "900 K": 0.25}, "second": {"300 K": 3.2e-05, "600 K": 0.02, "900 K": 0.22}, "third": {"300 K": 1.9e-05, "600 K": 0.013, "900 K": 0.15}}, "undoped_carriers_of_each_sign_per_cm3": {"300 K": 250000000000000.0, "600 K": 1.8e+17, "900 K": 2.3e+18}, "fermi_level_below_the_valence_band_top_eV": {"300 K": [-0.08, -0.02, 0.06, 0.23], "600 K": [-0.23, -0.11, 0.02, 0.21], "900 K": [-0.34, -0.24, -0.06, 0.17]}, "conductivity_mass_in_electron_masses": {"300 K": [1.1, 1.2, 1.4, 2.1], "600 K": [1.6, 1.6, 1.7, 2.4], "900 K": [2.0, 2.0, 2.1, 2.8]}, "seebeck_mass_in_electron_masses": {"300 K": [1.0, 1.0, 1.3, 1.6], "600 K": [1.3, 1.3, 1.4, 1.6], "900 K": [1.5, 1.5, 1.5, 1.6]}, "highest_power_factor_over_relaxation_time_1e10_W_per_m_K2_s": {"300 K": 4.4, "600 K": 11, "900 K": 17}, "doping_at_that_power_factor_per_cm3": {"300 K": 1e+20, "600 K": 4e+20, "900 K": 6e+20}, "seebeck_coefficient_at_that_power_factor_microvolt_per_K": {"300 K": 126, "600 K": 146, "900 K": 163}, "gap_of_these_bands_eV": 0.55}, "structure": {"cell": {"a": 14.402, "b": 5.574, "c": 9.494, "beta": 102.79}, "sites": [["Ba", "4e", 0, 0.2827, 0.25], ["Ba", "8f", 0.1684, 0.2383, 0.6292], ["Cu", "4c", 0.25, 0.25, 0], ["Cu", "8f", 0.0743, 0.2315, 0.9413], ["N", "4a", 0, 0, 0], ["N", "8f", 0.1587, 0.457, 0.8942]], "relaxed_in": "r²SCAN", "starting_structure": "a measured one from the Crystallography Open Database"}, "ground_state": {"method": "r²SCAN", "program": "dft", "energy_above_hull_meV_per_atom": 0, "magnetic_order": "none"}, "notes_on_the_results": {"notes": ["The bands are r²SCAN's, corrected by a fit to HSE06's own levels at 48 k-points. Near the edges the fit misses a point that is left out of it by about 13 meV, on average.", "The bands have a gap of 0.55 eV, against next to no gap or overlap in r²SCAN with spin–orbit coupling. HSE06 was made self-consistent on a thin k-mesh, which can widen a narrow gap by about 0.05 eV.", "Within 0.3 eV of their top, the valence bands have maxima at the zone-boundary point k = (1, 0, 0) (one valley) and at the zone-boundary point k = (1, 0, 0) (one valley, 0.23 eV lower). Here k is in the reciprocal axes of the conventional cell. Valleys with a barrier of under 15 meV between them count as one.", "If the real crystal has a gap, even HSE06 may leave it too narrow or closed, since the structure was relaxed without one, which can move the bonds that set it.", "The undoped crystal's own electrons and holes change the coefficient by 10 μV/K or more up to 10¹⁸ per cm³ at 600 K and up to 10¹⁹ at 900 K, and the second set's often at heavier doping and lower temperature too. Those values, of which some even have their sign reversed, hang on the gap, and on giving electrons and holes the same relaxation time.", "The remaining notes are on the crystal's structure and ground state.", "The ground state's bands, in r²SCAN, touch or overlap only slightly, and that functional can close a real gap."]}, "run_times": {"this_property": ["r²SCAN+SOC single point with band energies, 7 runs (18 atoms, 162 k-points): from 43 s (bands at 6 k-points) to 67 s (bands at 46 k-points) on 16 vCPUs (AMD EPYC), summing to 6.8 min.", "Gaussian-process model of a hybrid's correction to the bands, 4 runs: 1 to 2 s each on 4 vCPUs (AMD EPYC), summing to 5 s.", "HSE06+SOC single point with band energies, 7 runs (18 atoms, 15 k-points, bands at 6 k-points, light settings): 77 s to 1.8 min each on 32 vCPUs (AMD EPYC), summing to 9.8 min.", "BoltzTraP2, band interpolation and Boltzmann transport (18 atoms, 9 bands, 146 irreducible k-points): 9 s on 4 vCPUs (AMD EPYC).", "BoltzTraP2, band interpolation and search for valleys (18 atoms, 9 bands, 146 irreducible k-points): 6 s on 4 vCPUs (AMD EPYC).", "Together these used 7.1 vCPU-hours."]}}